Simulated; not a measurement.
{"formula": "Nd2Mn3Sb4S12", "space_group": "P-1", "property": "band gap and magnetic moments under pressure", "method": {"name": "r²SCAN, from cells of slightly less and more volume with the shape and atoms relaxed, at 0 K", "program": "our DFT code", "known_error": "In our tests of r²SCAN on nine mostly stiff crystals without moments, the gap's dE/d ln V was on average 1.0 eV from the measured one and its dE/dP 7 meV per GPa, though a soft crystal's error per GPa can be many times that, and those tests say nothing of a magnet's slopes; none of those tests used our PAW files with 4f in the core."}, "notes": ["With 4f held in the core, the band edges are those of the other electrons, and the real crystal may have a 4f level between them.", "The slopes leave out spin–orbit coupling, which can change them.", "The remaining notes are on the crystal's structure and ground state.", "Nd is calculated as trivalent, with its 4f electrons held in the core, so their moment and levels are left out. Its PAW file is pslibrary's, regenerated with an added f projector that was set by agreement with VASP.", "The ground state's values with spin–orbit coupling are our DFT code's without it, plus the changes that VASP finds in r²SCAN, since our DFT code can't add it with our PAW files that hold 4f electrons in the core.", "r²SCAN can choose the wrong magnetic order, or give one to a crystal that really has none."], "caution": "The crystal's structure or ground state is in some doubt; see the notes after the results.", "structure": {"cell": {"a": 3.906, "b": 10.227, "c": 12.167, "alpha": 93.58, "beta": 98.3, "gamma": 100.84}, "sites": [["Nd", "2i", 0.1168, 0.3446, 0.8614], ["Mn", "1a", 0, 0, 0], ["Mn", "2i", 0.2267, 0.9947, 0.3827], ["Sb", "2i", 0.273, 0.7365, 0.82], ["Sb", "2i", 0.4855, 0.6652, 0.4488], ["S", "2i", 0.0912, 0.4717, 0.6505], ["S", "2i", 0.1369, 0.0849, 0.1966], ["S", "2i", 0.1856, 0.8626, 0.5441], ["S", "2i", 0.265, 0.4405, 0.103], ["S", "2i", 0.4148, 0.821, 0.0231], ["S", "2i", 0.4834, 0.1956, 0.7101]], "relaxed_in": "r²SCAN", "starting_structure": "a measured one from the Crystallography Open Database"}, "values": {"gap_slope_with_pressure_meV_per_GPa": -109, "gap_slope_with_log_volume_eV": 4.52, "least_direct_gap_slope_with_log_volume_eV": 3.98, "log_moment_slope_with_log_volume": 0.1, "hydrostatic_bulk_modulus_GPa": 41.3}, "ground_state": {"method": "r²SCAN", "program": "our DFT code", "energy_above_hull_meV_per_atom": 10, "band_gap_eV": 1.21, "band_gap_with_spin_orbit_eV": 1.19, "magnetic_order_without_4f_moments": "antiferromagnetic"}, "notes_on_the_results": {"notes": ["With 2% less and more volume (steps of 0.02 in ln V), and the shape and atoms relaxed, in the same magnetic order, the pressure changes by +0.88 and −0.77 GPa, which is a bulk modulus of 41.3 GPa. Each 1% of volume changes a by 0.35%, b by 0.35% and c by 0.25%, and the angles too.", "The r²SCAN gap changes by −92 meV when squeezed and by +89 meV when stretched, so dE/d ln V is 4.52 eV and dE/dP is −109.4 meV per GPa.", "The least direct gap changes by −82 meV when squeezed and by +77 meV when stretched, so its dE/d ln V is 3.98 eV and its dE/dP is −96.3 meV per GPa.", "The integral of the spin density's size, which is 0.68 μB per atom, changes by −0.20% when squeezed and by +0.19% when stretched, so d ln m/d ln V is 0.10.", "The remaining notes are on the crystal's structure and ground state.", "The crystal's relaxation began in space group C2/m with 21 atoms in the primitive cell, and didn't keep that symmetry.", "Without a U, the gap in r²SCAN of a compound with moments on an open d shell can be several times too narrow."]}, "run_times": {"this_property": ["Our DFT code, r²SCAN relaxation in a fixed cell, 11 runs (42 atoms, 48 k-points, spin-polarised): from 1.8 min (5 steps) to 3.5 min (8 steps) on 16 vCPUs (AMD EPYC), summing to 31 min.", "Our DFT code, r²SCAN single point with band energies, 3 runs (42 atoms, 48 k-points, bands at 55 k-points, spin-polarised): 96 s to 1.9 min each on 16 vCPUs (AMD EPYC), summing to 5.2 min.", "Together these used 9.7 vCPU-hours."]}}